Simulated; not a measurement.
{"formula": "Y2IrPtC", "space_group": "P4/mmm", "property": "plasma frequency and Fermi velocity", "method": {"name": "r²SCAN", "program": "The DFT code and BoltzTraP2 26.3.1", "known_error": "In our tests on 28 metals, its plasma frequencies missed the measured ones by 13% in the median and were mostly too high, most of all in the magnets Fe and FeSn, at 1.7 and 2.6 times the measured."}, "notes": ["BoltzTraP2 interpolated the bands from 504 irreducible k-points. The sums over the Fermi surface are at 300 K, without spin–orbit coupling. The plasma frequency is Drude's, unscreened. All electrons are taken to have one mean free path λ, which isn't calculated. Correlations that make electrons heavier are left out."], "structure": {"cell": {"a": 4.972, "c": 3.796}, "sites": [["Y", "2e", 0, 0.5, 0.5], ["Ir", "1a", 0, 0, 0], ["Pt", "1c", 0.5, 0.5, 0], ["C", "1b", 0, 0, 0.5]], "relaxed_in": "r²SCAN", "starting_structure": "a calculated one from the Alexandria database"}, "values": {"plasma_frequency_eV": 5.48, "rms_fermi_velocity_1e5_m_per_s": 7.62, "resistivity_times_mean_free_path_1e-16_ohm_m2": 12.7, "lowest_plasma_frequency_eV": 4.34, "highest_plasma_frequency_eV": 7.24, "resistivity_times_mean_free_path_along_best_axis_1e-16_ohm_m2": 7.58, "resistivity_times_mean_free_path_along_worst_axis_1e-16_ohm_m2": 19.2}, "ground_state": {"method": "r²SCAN", "program": "dft", "energy_above_hull_meV_per_atom": 71, "magnetic_order": "none"}, "notes_on_the_results": {"notes": ["The plasma frequency is 4.34 eV in the ab plane and 7.24 along c, with a root mean square of 5.48. On their own k-mesh, these sums have 0.37 states per eV and atom at the Fermi level.", "The resistivity times λ is 19.2 × 10⁻¹⁶ Ω m² in the ab plane and 7.58 along c, with a harmonic mean of 12.7."]}, "run_times": {"this_property": ["r²SCAN single point with band energies, 4 runs (5 atoms, 448 k-points): from 11 s (bands at 90 k-points) to 16 s (bands at 320 k-points) on 4 vCPUs (AMD EPYC), summing to 52 s.", "r²SCAN single point with band energies (5 atoms, 448 k-points, bands at 504 k-points): 7 s on 16 vCPUs (AMD EPYC).", "BoltzTraP2, band interpolation and Boltzmann transport, 3 runs (5 atoms, 4 bands): from 8 s (504 irreducible k-points) to 9 s (210 irreducible k-points) on 4 vCPUs (AMD EPYC), summing to 26 s.", "Together these used 7.1 vCPU-minutes."]}}